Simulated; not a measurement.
{"formula": "Ba3Ge2B6O16", "space_group": "P-1", "property": "dielectric response", "method": {"name": "r²SCAN perturbation theory, at 0 K", "program": "dft", "known_error": "In our tests against measurements, in r²SCAN, electronic permittivities of main-group and closed-shell compounds were typically 4% too high (65 crystals), and static ones under 20 were 4% off (85, mostly measured at room temperature)."}, "notes": ["The indices and the reflectance, at normal incidence, hold well below the gap and above the vibrations, and the polarisability is by Clausius and Mossotti's relation. A single permittivity is a mean over directions, and the single index and the reflectance follow from the mean electronic permittivity. The principal indices are listed lowest first, and the birefringence is their spread.", "Tensors have x along a and y in the plane of a and b, and a Born tensor is that of the atom at its site's listed position, with a row for each direction of the field. An element's sites are numbered in the structure's order.", "The listed frequencies are harmonic, at Γ and transverse, with each degenerate set given once. Stability away from Γ wasn't calculated.", "The remaining notes are on the crystal's structure and ground state.", "The gap in r²SCAN is typically 20 to 30% too narrow, by our tests."], "values": {"static_permittivity": 9.01, "electronic_permittivity": 2.99, "ionic_permittivity": 6.02, "refractive_index": 1.73, "principal_refractive_indices": [1.7, 1.742, 1.744], "birefringence": 0.044, "reflectance_below_the_gap": 0.071, "electronic_polarisability_Å3_per_formula_unit": 30.6, "static_permittivity_tensor": [[8.73, -0.72, 0.08], [-0.72, 8.36, -0.45], [0.08, -0.45, 9.93]], "electronic_permittivity_tensor": [[3.02, -0.05, 0.01], [-0.05, 2.91, 0.01], [0.01, 0.01, 3.04]], "born_charges_e": [{"site": "Ba1", "mean": 2.72, "tensor": [[2.91, 0.02, 0.01], [0.03, 2.69, 0.16], [0.03, 0.22, 2.56]]}, {"site": "Ba2", "mean": 2.75, "tensor": [[2.57, -0.07, -0.02], [-0.01, 2.98, -0.12], [0, -0.13, 2.7]]}, {"site": "Ge", "mean": 3.18, "tensor": [[3.4, -0.29, 0.02], [-0.21, 2.88, 0.13], [0.11, 0.15, 3.25]]}, {"site": "B1", "mean": 2.58, "tensor": [[2.96, 0.12, -0.03], [0.09, 2.19, 0.27], [-0.05, 0.12, 2.58]]}, {"site": "B2", "mean": 2.17, "tensor": [[2.75, -0.37, -0.06], [-0.51, 0.98, -0.25], [0.06, -0.39, 2.79]]}, {"site": "B3", "mean": 2.47, "tensor": [[2.23, 0.09, 0.18], [-0.28, 2.48, 0.06], [-0.15, 0.29, 2.71]]}, {"site": "O1", "mean": -1.89, "tensor": [[-2.7, 0.2, 0.57], [0.18, -1.45, -0.16], [0.53, -0.17, -1.5]]}, {"site": "O2", "mean": -1.88, "tensor": [[-2.31, 0.13, 0.17], [0.27, -1.64, 0.03], [0.08, 0.07, -1.68]]}, {"site": "O3", "mean": -1.77, "tensor": [[-1.55, 0.39, 0.07], [0.5, -1.53, -0.5], [0.22, -0.53, -2.24]]}, {"site": "O4", "mean": -1.76, "tensor": [[-1.86, 0.21, -0.27], [0.39, -1.72, 0.31], [-0.34, 0.23, -1.7]]}, {"site": "O5", "mean": -1.79, "tensor": [[-1.57, -0.46, -0.15], [-0.37, -2.28, 0.1], [-0.17, 0.06, -1.53]]}, {"site": "O6", "mean": -1.82, "tensor": [[-1.58, 0.03, 0.49], [0.01, -1.57, -0.36], [0.49, -0.34, -2.32]]}, {"site": "O7", "mean": -1.83, "tensor": [[-1.65, 0.2, -0.44], [0.24, -1.36, 0.46], [-0.38, 0.48, -2.49]]}, {"site": "O8", "mean": -1.76, "tensor": [[-2.16, -0.2, -0.52], [-0.31, -1.31, -0.05], [-0.41, 0.05, -1.82]]}], "infrared_active_frequencies_cm-1": [65, 87, 93, 107, 111, 123, 138, 165, 213, 234, 245, 260, 284, 309, 320, 363, 386, 418, 458, 525, 548, 583, 606, 652, 678, 750, 765, 779, 821, 840, 852, 871, 914, 991, 1018, 1041, 1059, 1244, 1371], "permittivity_that_each_adds": [0.75, 0.28, 0.14, 0.24, 0.89, 0.64, 0.34, 0.15, 0.33, 0.2, 0.12, 0.14, 0.11, 0.21, 0.15, 0.02, 0.03, 0.01, 0.04, 0.02, 0.02, 0.06, 0.05, 0.0, 0.01, 0.03, 0.03, 0.03, 0.12, 0.23, 0.03, 0.11, 0.21, 0.01, 0.08, 0.04, 0.05, 0.04, 0.07], "other_optical_frequencies_cm-1": [66, 79, 91, 106, 121, 153, 157, 183, 190, 212, 248, 271, 295, 310, 318, 368, 395, 413, 455, 511, 547, 589, 615, 643, 719, 749, 761, 782, 823, 852, 855, 877, 883, 952, 1002, 1079, 1095, 1229, 1372], "highest_polar_longitudinal_frequency_cm-1": 1430}, "structure": {"cell": {"a": 5.107, "b": 7.649, "c": 8.636, "alpha": 77.4, "beta": 77.34, "gamma": 88.23}, "sites": [["Ba", "1a", 0, 0, 0], ["Ba", "2i", 0.1185, 0.5788, 0.7406], ["Ge", "2i", 0.2708, 0.1696, 0.558], ["B", "2i", 0.3093, 0.7559, 0.2948], ["B", "2i", 0.4604, 0.3044, 0.9729], ["B", "2i", 0.4702, 0.0918, 0.2464], ["O", "2i", 0.0178, 0.7178, 0.3717], ["O", "2i", 0.1944, 0.3221, 0.9956], ["O", "2i", 0.2673, 0.1765, 0.3556], ["O", "2i", 0.2899, 0.9555, 0.6783], ["O", "2i", 0.3668, 0.9392, 0.2034], ["O", "2i", 0.3707, 0.6333, 0.1805], ["O", "2i", 0.4129, 0.7749, 0.9027], ["O", "2i", 0.4604, 0.7031, 0.4261]], "relaxed_in": "r²SCAN", "starting_structure": "a measured one from the Crystallography Open Database"}, "ground_state": {"method": "r²SCAN", "program": "dft", "energy_above_hull_meV_per_atom": 0, "magnetic_order": "none"}, "notes_on_the_results": {"notes": ["Of the 6.02 that the ions add to the mean permittivity, 0.89 comes from the vibration at 111 cm⁻¹ (kinetic energy 45% Ba, 38% O and 12% Ge), 0.75 from that at 65 cm⁻¹ (47% O and 45% Ba) and 0.64 from that at 123 cm⁻¹ (50% Ba, 33% O and 12% Ge). The polar vibrations' mean frequency, weighted by what each adds and taken over inverse squares, is 120 cm⁻¹.", "The lowest optical vibration's kinetic energy is 47% O and 45% Ba, and the highest one's 72% B and 28% O.", "The structure's symmetry forbids piezoelectricity."]}, "run_times": {"this_property": ["r²SCAN DFPT Γ-point phonons, permittivity and Born charges with their ground state (27 atoms, 36 k-points, further k-points of its own for the field's response): 72 s on 16 vCPUs (AMD EPYC)."]}}